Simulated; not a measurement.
{"formula": "Y2RuIrGa", "space_group": "Imm2", "property": "Mössbauer parameters", "of": {"nucleus": "99Ru"}, "method": {"name": "r²SCAN", "program": "dft", "known_error": "In our tests its isomer shifts missed 11 measured ones by 0.06 mm/s on average, of a range of 1.9."}, "notes": ["The parameters are for atoms at rest. Velocities are for the γ ray of 89.4 keV. The coupling is eQVzz, for the excited level's tabulated quadrupole moment Q of +231 mb (Stone, IAEA, INDC(NDS)-0833, 2021).", "The isomer shift is against Ru metal, from the density at the nucleus by a straight line that is fitted to the measured shifts of 11 sites. Four of those are complex ions, which we calculated in salts of our own choice. We haven't compared this nucleus's calculated couplings with measured ones.", "Spin–orbit coupling is left out, which can move the gradients at and beside Ir. In our tests it moved some heavy elements' by next to nothing, and Bi's in Bi₂Se₃ by over half."], "values": {"sites": {"Ru": {"isomer_shift_mm_per_s": -0.05, "quadrupole_coupling_mm_per_s": -1.13, "Vzz_1e21_V_per_m2": -14.5, "asymmetry": 0.35, "Vzz_axis": "along c (towards a neighbouring Ir)"}}}, "structure": {"cell": {"a": 4.057, "b": 8.454, "c": 5.833}, "sites": [["Y", "4d", 0, 0.2964, 0], ["Ru", "2a", 0, 0, 0.2679], ["Ir", "2a", 0, 0, 0.7301], ["Ga", "2b", 0, 0.5, 0.5065]], "relaxed_in": "r²SCAN", "starting_structure": "a calculated one from the Open Quantum Materials Database"}, "ground_state": {"method": "r²SCAN", "program": "dft", "energy_above_hull_meV_per_atom": 0, "magnetic_order": "none"}, "notes_on_the_results": {"notes": ["By Löwdin's projections, Ru's d orbitals hold 7.57 electrons, and dxy + dx²−y² − (dxz + dyz)/2 − dz² is +0.13, with z along the axis of Vzz. These counts move charge from anions to cations, so they compare only between sites with like neighbours, and to about 0.03 electron. A positive imbalance makes Vzz more positive, but uneven p orbitals, which aren't counted, often outweigh it."]}, "run_times": {"this_property": ["r²SCAN single point with electric field gradients (5 atoms, 4,000 k-points): 31 s on 16 vCPUs (AMD EPYC).", "r²SCAN single point with electric field gradients (5 atoms, 1,944 k-points): 47 s on 4 vCPUs (AMD EPYC).", "r²SCAN single point (5 atoms, 864 k-points): 32 s on 4 vCPUs (AMD EPYC).", "Together these used 14 vCPU-minutes."]}}